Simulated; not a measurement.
{"property": "adsorption energy", "adsorbate": "AlHMe2", "adsorbate_name": "hydridodimethylaluminium", "adsorbate_formula": "C2H7Al", "surface": "bare α-Al₂O₃(0001)", "series": ["Adsorption of compounds of Al on bare α-Al₂O₃(0001), changing the ligands", "Adsorption of AlHMe2 on bare oxides, changing the oxide", "Adsorption of AlHMe2 on α-Al₂O₃(0001), changing how the surface is ended"], "definition": "The energy of the slab with one adsorbate, less those of the relaxed clean slab and the free adsorbate, so that a negative one means binding. It has no zero-point, thermal or spin–orbit term.", "method": "Plane-wave PAW DFT, with a dipole correction and Gaussian smearing of 0.01 eV, extrapolated to none. r²SCAN+rVV10 relaxed the slabs at a cutoff of 570 eV with the Γ point. rev-vdW-DF2, RPBE-D3, HSE06-D3 and ωB97M-V are self-consistent single points on those structures, at 510 eV (570 for ωB97M-V). D3 is the dftd3 library's, with zero damping for RPBE and Becke–Johnson damping for HSE06. The free adsorbate is in a box, at Γ, relaxed from a conformer that the learned potential OrbMol chose. The DFT code's cutoffs are the middle of a smooth edge, and its single points have its search for lower electronic states. The slab's runs have no spin, and that with the adsorbate was tested for a magnetic state.", "slab": "The slab was cut from the bulk crystal, with 4 Al–O₃–Al layers, of which the lowest is held. Its back is bare and relaxed. Its cell has 56 Al and 84 O, and one adsorbate on one side, which is 0.73 per nm².", "search": "The learned potential PET-MAD with D3 proposed poses from 80 starts and 48 further moves, and a second search proposed other sites for a product. DFT took a few steps in 14 trials, and went on to relax 6. The search was for the whole molecule, and didn't look for its reactions, whose products may lie much lower. Starts were put in contact, so a barrier may lie between the gas and a structure here.", "known_errors": "Against 25 measured energies of small molecules on bare MgO, TiO₂ and ZnO, r²SCAN+rVV10 passed our check. It missed them by 0.12 eV on average (20% of their mean), always binding too strongly, and changes between like cases by 0.08 eV (23%). The other methods' errors in the energies were 9% in rev-vdW-DF2, 17% in RPBE-D3, 24% in HSE06-D3 and 19% in ωB97M-V. None of those adsorbates split or took the slab's atoms, so this case counts as unchecked. In 76 adsorptions of molecules on silicon and, less often, its oxide and nitride, mostly weak ones, the mean differences from our values corrected to CCSD(T) were 8% (0.05 eV) for r²SCAN+rVV10, 10% for rev-vdW-DF2, 12% for ωB97M-V, 15% for RPBE-D3 and 17% for HSE06-D3. In 70 random cases, two searches that were at least as thorough as this one differed by over 0.05 eV in five (by up to 1.2 eV, or about 50%), and in a sixth only one of them found a minimum with the molecule whole. So a lower structure is missed in a few per cent or more. In 25 cases, 1.3 to 2 times the area moved the energy by 0.02 eV on average (1%), and 0.19 at most. In 27 cases on nine crystalline faces, a slab half as thick again moved it by 0.01 eV on average (1%) and 0.08 at most, but on rutile TiO₂(110) the thickness moved it by up to 0.3 eV (12%).", "notes": ["The energies count from a single molecule, but its vapour can be largely dimers or larger clusters, from which it would bind less strongly."], "outcome": "No start stayed whole when DFT relaxed it, even one that began with no bond to the surface, so there is no value for the whole adsorbate. The rest is for the lowest product of those starts or of the same at other sites, which needn't be the lowest that there is.", "energy_of_that_product_eV": {"r²SCAN+rVV10": -4.42, "rev-vdW-DF2": -4.12, "RPBE-D3": -4.01, "HSE06-D3": -4.56, "ωB97M-V": -4.38}, "agreement": "The 5 functionals agree on the sign. They span 0.55 eV, or 12% of r²SCAN+rVV10's value.", "in_r²SCAN+rVV10": {"geometry": {"about": "A bond here is a distance within 0.4 Å of the sum of two covalent radii, or 0.3 Å with H.", "binding": "It is split into CH3Al (bonded to the surface's O), H (bonded to the surface's Al) and CH3 (bonded to the surface's Al). Within the adsorbate 1 Al–H and 1 Al–C bonds opened. Within the slab 2 Al–O bonds formed.", "bonds_to_the_surface": {"adsorbate Al (which had bonds to 2 C and 1 H) to surface O (which had bonds to 3 Al)": {"ang": [1.81, 1.82, 1.86], "bond_index_ICOBI": [0.49, 0.46, 0.46]}, "adsorbate C (which had bonds to 1 Al and 3 H) to surface Al (which had bonds to 3 O)": {"ang": [1.95], "bond_index_ICOBI": [0.75]}, "adsorbate H (which had bonds to 1 Al) to surface Al (which had bonds to 3 O)": {"ang": [1.59], "bond_index_ICOBI": [0.8]}}, "height_of_its_lowest_Al_over_the_outermost_Al_and_O_ang": 1.1, "its_most_changed_bonds_free_and_adsorbed_ang": {"Al–C": [[1.948, 1.921]]}, "largest_move_in_the_slab_but_for_H_ang": {"Al": 0.68}, "shortest_distance_to_its_periodic_images_ang": 7.13}, "rVV10's_term_within_the_whole_eV": -0.32, "bader_charges_e": {"net_on_the_adsorbate's_atoms": 0.19, "at_its_closest_bonds_before_and_after": {"adsorbate C (which had bonds to 1 Al and 3 H)": [-0.76, -0.73], "adsorbate Al (which had bonds to 2 C and 1 H)": [2.32, 2.48], "surface O (which had bonds to 3 Al)": [-1.71, -1.75], "adsorbate H (which had bonds to 1 Al)": [-0.77, -0.77]}}, "dipole_of_the_free_adsorbate_debye": 0.69, "shift_of_the_vacuum_level_on_adsorption_eV": 0.82, "other_relaxed_structures": [{"binding": "It is split into AlH (bonded to the surface's O) and 2 × CH3 (bonded to the surface's Al). Within the adsorbate 2 Al–C bonds opened. Within the slab 2 Al–O bonds formed.", "energy_from_the_same_zero_eV": -4.33}], "structure": {"about": "In Å, from the slab's nearest atom, with z along the outward normal.", "cell_ang": [[12.576, 0.0, 0.0], [-6.288, 10.891, 0.0], [0.0, 0.0, 28.0]], "adsorbate": ["Al 1.02 2.76 0.46", "H 0.05 0.16 1.58", "C 1.54 2.72 2.31", "H 2.25 1.91 2.46", "H 0.71 2.57 3.00", "H 2.03 3.66 2.58", "C -1.05 4.81 1.96", "H -0.19 5.25 2.46", "H -1.92 5.41 2.25", "H -1.22 3.82 2.38"], "nearest_atoms_of_the_slab": ["Al 0.00 0.00 0.00", "O 0.63 4.17 -0.60", "O 2.29 2.24 -0.73", "O -0.15 1.77 -0.60", "Al -1.00 4.88 0.01", "Al 0.89 2.67 -2.12", "O 1.52 -0.45 -0.74", "O -1.25 -0.92 -0.74", "O -2.11 3.76 -0.76", "O -1.16 6.43 -0.75", "Al 3.69 3.24 -1.23", "O 3.30 4.85 -0.74", "Al 1.77 5.32 -1.51", "Al 2.68 0.60 -1.54", "Al -1.74 2.21 -1.53", "O -3.80 5.76 -0.70", "O 2.12 3.82 -2.83", "O 1.33 1.11 -2.90", "O -0.66 3.15 -2.88", "O -2.85 1.10 -0.67", "O 0.63 -2.89 -0.69", "O 1.41 6.84 -0.66"]}}, "orbital_levels_from_the_vacuum_eV": {"about": "A thin slab's edges differ from a thick crystal's, and may be those of either face. An empty level within 1.2 eV of the vacuum is left out.", "r²SCAN+rVV10": {"clean_slab_over_the_whole_zone": {"highest_filled": -6.63, "lowest_empty": -1.29}, "free_adsorbate": {"highest_filled": -6.74, "lowest_empty": -1.21}, "with_the_adsorbate_on_the_mesh": {"highest_filled": -6.71, "lowest_empty": -2.03, "shares_of_those_on_the_adsorbate": [0.57, 0.0]}}, "HSE06": {"clean_slab_over_the_whole_zone": {"highest_filled": -7.37}, "free_adsorbate": {"highest_filled": -7.38, "lowest_empty": -1.21}, "with_the_adsorbate_on_the_mesh": {"highest_filled": -7.36, "lowest_empty": -1.95, "shares_of_those_on_the_adsorbate": [0.61, 0.0]}}}, "runs_below": "They are those on the slab with its adsorbate, and any that ran out of memory. The references' had like inputs, and are left out with their warnings. The first steps were stopped after six on purpose, which the DFT code can call a failure.", "run_times": ["search for poses with the learned potential PET-MAD-S 1.6.0 and D3 (150 atoms): 1,122 s on 16 vCPUs (Intel Xeon).", "r²SCAN+rVV10 first steps from several poses in the DFT code, 4 runs (150 atoms): 169 to 340 s each on 8 vCPUs (AMD EPYC).", "r²SCAN+rVV10 relaxation, 6 runs (150 atoms): 116 to 306 s each on 8 vCPUs (AMD EPYC, Intel Xeon).", "relaxations with a learned potential, and not DFT (150 atoms): 56 s on one shared H100.", "r²SCAN+rVV10 single point, 2 runs (150 atoms): 116 to 190 s each on 8 vCPUs (AMD EPYC).", "rev-vdW-DF2 and RPBE single points (150 atoms): 39 s on 8 vCPUs (AMD EPYC).", "HSE06 single point (150 atoms): 12 s on one H200.", "ωB97M-V single point (150 atoms): 16 s on one H200."]}